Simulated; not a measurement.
{"formula": "BaZr3Se6", "space_group": "P2_1/m", "property": "plasma frequency and Fermi velocity", "method": {"name": "r²SCAN+rVV10", "program": "The DFT code and BoltzTraP2 26.3.1", "known_error": "In our tests on 28 metals, its plasma frequencies missed the measured ones by 13% in the median and were mostly too high, most of all in the magnets Fe and FeSn, at 1.7 and 2.6 times the measured."}, "notes": ["BoltzTraP2 interpolated the bands from 6196 irreducible k-points. The sums over the Fermi surface are at 300 K, without spin–orbit coupling. The plasma frequency is Drude's, unscreened. All electrons are taken to have one mean free path λ, which isn't calculated. Correlations that make electrons heavier are left out."], "caution": "Some of these results are doubtful; see the notes after them.", "values": {"plasma_frequency_eV": 1.13, "rms_fermi_velocity_1e5_m_per_s": 2.07, "resistivity_times_mean_free_path_1e-16_ohm_m2": 87.2, "lowest_plasma_frequency_eV": 0.46, "highest_plasma_frequency_eV": 1.76, "resistivity_times_mean_free_path_along_best_axis_1e-16_ohm_m2": 38.3, "resistivity_times_mean_free_path_along_worst_axis_1e-16_ohm_m2": 384}, "structure": {"cell": {"a": 11.708, "b": 3.862, "c": 11.993, "beta": 109.23}, "sites": [["Ba", "2e", 0.107, 0.25, 0.3641], ["Zr", "2e", 0.1639, 0.25, 0.0376], ["Zr", "2e", 0.5185, 0.25, 0.6249], ["Zr", "2e", 0.7076, 0.25, 0.2791], ["Se", "2e", 0.1182, 0.25, 0.6384], ["Se", "2e", 0.329, 0.25, 0.2498], ["Se", "2e", 0.4466, 0.25, 0.8202], ["Se", "2e", 0.6549, 0.25, 0.4787], ["Se", "2e", 0.7561, 0.25, 0.0667], ["Se", "2e", 0.9428, 0.25, 0.8658]], "relaxed_in": "r²SCAN+rVV10", "starting_structure": "a calculated one from the Alexandria database"}, "ground_state": {"method": "r²SCAN+rVV10", "program": "dft", "energy_above_hull_meV_per_atom": 68, "magnetic_order": "none"}, "notes_on_the_results": {"notes": ["The plasma frequency is 1.76 eV along b, 0.71 at 6° from a and 0.46 at 6° from the normal to the ab plane, with a root mean square of 1.13. On their own k-mesh, these sums have 0.29 states per eV and atom at the Fermi level.", "The resistivity times λ is 38.3 × 10⁻¹⁶ Ω m² along b, 176 at 11° from a and 384 at 11° from the normal to the ab plane, with a harmonic mean of 87.2.", "In this method it has few carriers, whose number rests on a slight overlap of the bands, so these figures are only rough."]}, "run_times": {"this_property": ["r²SCAN+rVV10 single point with band energies, 17 runs (20 atoms, 90 k-points): from 23 s (bands at 46 k-points) to 3.9 min (bands at 846 k-points) on 16 vCPUs, summing to 37 min.", "BoltzTraP2, band interpolation and Boltzmann transport, 5 runs (20 atoms, 7 bands): from 3 s (46 irreducible k-points) to 30 s (2,226 irreducible k-points) on 4 vCPUs (AMD EPYC), summing to 46 s.", "BoltzTraP2, band interpolation and Boltzmann transport (20 atoms, 7 bands, 6,196 irreducible k-points): 82 s on 32 vCPUs (AMD EPYC).", "Together these used 11 vCPU-hours."]}}